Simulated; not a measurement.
{"formula": "Cu2CdSiS4", "space_group": "Pmn2_1", "property": "point defect", "of": {"defect": "S vacancy", "site": ["S", "4b", 0.2238, 0.8405, 0.8653]}, "method": {"name": "DD-RSH-CAM supercell at one k-point, with the atoms held where r²SCAN left them after a search in PBEsol, and corrected for its size", "program": "VASP 6.6.1, with our DFT code for the band gap and the permittivities, and pydefect 0.10.1 for the correction", "known_error": "Seven anion vacancies' levels were 0.2 eV from measured ones on average."}, "notes": ["Only the nearest neighbours are listed, so longer bonds may be left out.", "The remaining notes are on the crystal's structure and ground state.", "r²SCAN puts Cu's and Ag's filled d levels too high, so such a compound's gap is typically 0.6 to 1.1 eV too narrow, and can close."], "caution": "Some of these results are doubtful; see the notes after them.", "structure": {"cell": {"a": 7.611, "b": 6.44, "c": 6.239}, "sites": [["Cu", "4b", 0.2484, 0.1752, 0], ["Cd", "2a", 0, 0.3468, 0.4969], ["Si", "2a", 0, 0.6809, 0.9934], ["S", "2a", 0, 0.359, 0.9042], ["S", "2a", 0, 0.7086, 0.3361], ["S", "4b", 0.2238, 0.8405, 0.8653]], "relaxed_in": "r²SCAN", "starting_structure": "a calculated one from the Materials Project"}, "values": {"host_band_gap_eV": 3.0, "stable_charges": [2, 0, -1, -2], "transition_levels": [{"charges": "+2/0", "above_valence_band_eV": 0.67, "below_conduction_band_eV": 2.33}, {"charges": "0/-1", "above_valence_band_eV": 2.5, "below_conduction_band_eV": 0.5}, {"charges": "-1/-2", "above_valence_band_eV": 2.73, "below_conduction_band_eV": 0.27}]}, "ground_state": {"method": "r²SCAN", "program": "our DFT code", "energy_above_hull_meV_per_atom": 0, "magnetic_order": "none"}, "notes_on_the_results": {"notes": ["Charges from +2 to −2 were calculated, in a supercell of 64 atoms whose images lie 11.8 Å apart. There, at one mean-value k-point, away from Γ, VASP relaxed 15 defect structures with PBEsol, and then, with r²SCAN, the best at each charge that the defect held. A relaxation stops, often at its first step in the second functional, once it is predicted to gain under 4 meV more in the first or 8 meV in the second, and that gain is counted. One that runs out of steps may have up to 50 meV left. The size correction (after Kumagai and Oba) uses a static permittivity of 8.5 to 9.7 by axis. Of three sites it is on the one that is lowest at a charge of +2, by 0.06 and 0.31 eV in PBEsol. Its other charges were started only there, and on another site its levels may differ.", "VASP then ran DD-RSH-CAM on five of the defect's structures and on the perfect cell, with the atoms held. Those are the states that were stable in r²SCAN or might become so, and the hybrid hasn't tested any other charge. The valence-band top is the perfect cell's highest level, moved by r²SCAN's step from its k-point to the true top, and the gap of 3.0 eV is DD-RSH-CAM's by our DFT code. DD-RSH-CAM's share of exact exchange falls from 100% at short range to 15% at long range, which is the inverse of the crystal's electronic permittivity, and is half way between at 0.4 Å. In our tests DD-RSH-CAM gives Cu₂O its measured gap, but makes those of CuCl, CuBr and CuI 0.5 to 0.8 eV too wide.", "As the Fermi level rises through the gap, the defect's charge goes from +2 to 0, then −1, then −2. (+2/0) lies 0.67 eV above the valence-band top and 2.33 eV below the conduction-band bottom. It takes more than one electron at once (negative U), and there the charge +1 lies 0.55 eV higher. (0/−1) lies 2.50 eV above the valence-band top and 0.50 eV below the conduction-band bottom. (−1/−2) lies 2.73 eV above the valence-band top and 0.27 eV below the conduction-band bottom.", "Counting from the valence-band top, the study from r²SCAN's energies, in HSE06's gap of 2.3 eV, has (+2/0) at 0.32 eV; (0/−1) at 1.95 eV; (−1/−2) at 2.16 eV. That puts (+2/0) 2.01 eV, (0/−1) 0.39 eV and (−1/−2) 0.17 eV below HSE06's conduction-band bottom.", "At a charge of +2, its nearest Si (at first 2.14 Å away) moves about 0.9 Å outwards, its 2 nearest Cu (at first 2.29 to 2.32 Å away) move about 0.6 Å outwards, and its nearest Cd (at first 2.56 Å away) moves about 0.7 Å outwards. At a charge of 0, its nearest Si (at first 2.14 Å away) moves about 0.2 Å inwards, its 2 nearest Cu (at first 2.29 to 2.32 Å away) move about 0.55 Å outwards, and its nearest Cd (at first 2.56 Å away) moves about 0.8 Å inwards. At a charge of −1, with one unpaired electron and 63% of the atoms' spin on one Cd, two Cu and one Si, one Cu atom nearby moves 1.2 Å towards the site, and then has 1 Si at 2.40 Å, 1 Cu at 2.49 Å, 2 S at 2.60 to 2.65 Å and 1 Cd at 2.63 Å, while one other Cu atom moves 0.8 Å. At a charge of −2, one Cu atom nearby moves 1.4 Å towards the site, and then has 1 Si at 2.28 Å, 1 Cu at 2.44 Å, 1 Cd at 2.54 Å and 1 S at 2.76 Å, while one other Cu atom moves 1.0 Å.", "That near the conduction-band bottom, and at so high a charge, (−1/−2) may not lie in the gap at all, given the error of the correction for the cell's size.", "The charge −1 is stable by only 0.11 eV, which is within this method's error, so it may not be stable at all."]}, "run_times": {"this_property": ["Our DFT code, r²SCAN DFPT permittivity and Born charges with their ground state (16 atoms, 72 k-points, 72-point k-mesh for the density and further k-points of its own for the field's response): 91 s on 16 vCPUs (AMD EPYC).", "Our DFT code, RPA@r²SCAN dielectric matrix at one q-point with its ground state (16 atoms, 2 k-points, 1,276 empty bands, 150 eV screening cutoff): 29 s on 16 vCPUs (AMD EPYC).", "Our DFT code, DD-RSH-CAM single point (16 atoms, 54 k-points): 1.8 min on 16 vCPUs (AMD EPYC).", "Our DFT code, DD-RSH-CAM's screened stand-in single point with band energies (16 atoms, 54 k-points, bands at 1 k-point): 2.4 min on 16 vCPUs (AMD EPYC).", "Our DFT code, r²SCAN single point (16 atoms, 36 k-points): 34 s on 4 vCPUs (Intel Xeon).", "Our DFT code, HSE06 single point with band energies (16 atoms, 54 k-points, bands at 1 k-point): 2.4 min on 16 vCPUs (Intel Xeon).", "Our DFT code, r²SCAN single point with band energies (16 atoms, 64 k-points, bands at 4 k-points): 17 s on 4 vCPUs (AMD EPYC).", "Our DFT code, r²SCAN DFPT Γ-point phonons, permittivity and Born charges with their ground state (16 atoms, 72 k-points, 72-point k-mesh for the density and further k-points of its own for the field's response): 86 s on 16 vCPUs (AMD EPYC).", "pydefect, finite-size charge corrections, 20 runs: 2 to 3 s each on 4 vCPUs, summing to 50 s.", "Its runs, timed or not, include those on the perfect crystal, and the semilocal search for the defect's structures."]}}